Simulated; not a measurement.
{"formula": "Tl2SnVBr6", "space_group": "P2_1/c", "property": "Bader charges", "method": {"name": "r²SCAN+U+rVV10 (U = 1 eV on V), with Bader's analysis of the density", "program": "our DFT code", "known_error": "In our tests on over 100 crystals, our DFT code's and VASP's mean charges of an element differed by 0.01 e in the median, and by about 0.3 e at most, in perchlorates, where our DFT code's match a calculation with all the electrons."}, "notes": ["A Bader charge is not an oxidation state: in a salt it's usually smaller, and in an alloy it also counts how the atoms share the space.", "Our own script averages the atoms' charges, and gives any maximum of the density on a bond between two like atoms of a non-metal or metalloid to those atoms.", "The values leave out spin–orbit coupling.", "The remaining notes are on the crystal's structure and ground state.", "In our tests on five chlorides and bromides, the gap in r²SCAN with a U was up to 1.5 eV too narrow.", "r²SCAN+U+rVV10 can choose the wrong magnetic order, or give one to a crystal that really has none."], "caution": "The crystal's structure or ground state is in some doubt; see the notes after the results.", "values": {"mean_charges_e": {"Tl": 0.7, "Sn": 1.22, "V": 1.36, "Br": -0.66}, "mean_basin_volumes_Å3": {"Tl": 30.9, "Sn": 22.8, "V": 12.5, "Br": 35.3}}, "structure": {"cell": {"a": 7.225, "b": 7.912, "c": 13.037, "beta": 124.07}, "sites": [["Tl", "4e", 0.2897, 0.0902, 0.7519], ["Sn", "2a", 0, 0, 0], ["V", "2d", 0.5, 0, 0.5], ["Br", "4e", 0.163, 0.0143, 0.2634], ["Br", "4e", 0.235, 0.6736, 0.0436], ["Br", "4e", 0.3795, 0.206, 0.0453]], "relaxed_in": "r²SCAN+U+rVV10 (U = 1 eV on V)", "starting_structure": "a calculated one from the Alexandria database"}, "ground_state": {"method": "r²SCAN+U+rVV10", "program": "our DFT code", "energy_above_hull_meV_per_atom": 41, "magnetic_order": "antiferromagnetic", "kind_of_order_is_decided_in_this_method": false}, "notes_on_the_results": {"notes": ["The remaining notes are on the crystal's structure and ground state.", "The magnetic order is undecided, since the lowest states are too close to rank with confidence. The spins lie 7.2 Å or more apart and hardly couple, so they would be paramagnetic at all but the lowest temperatures."]}, "run_times": {"this_property": ["Our DFT code, r²SCAN+U+rVV10 single point with Bader charges (20 atoms, 72 k-points, spin-polarised): 1.9 min on 16 vCPUs (Intel Xeon)."]}}